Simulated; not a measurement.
{"formula": "C15H10BrClO3S", "space_group": "P-1", "property": "effective masses", "method": {"name": "r²SCAN+rVV10 without spin–orbit coupling or phonons, as the bare bands' conductivity masses, averaged over each edge's carriers at 300 K", "program": "The DFT code and BoltzTraP2 26.3.1"}, "notes": ["A carrier's mass is the harmonic mean over directions.", "The distance to the next band is the least at one k-point, among the states within 0.1 eV of the edge.", "Values are capped at 50 mₑ. A heavier mass is only rough, and the interpolation's noise can make it far too light.", "Coordinates of k are in the reciprocal axes of the conventional cell.", "The remaining notes are on the crystal's structure and ground state.", "In a crystal of molecules, the gap in r²SCAN+rVV10 was typically 35 to 45% narrower than by G₀W₀ in our tests."], "structure": {"cell": {"a": 7.007, "b": 10.287, "c": 10.934, "alpha": 70.04, "beta": 88.68, "gamma": 70.66}, "sites": [["C", "2i", 0.1138, 0.384, 0.2936], ["C", "2i", 0.1168, 0.1606, 0.8685], ["C", "2i", 0.1552, 0.1277, 0.7553], ["C", "2i", 0.1772, 0.4251, 0.3898], ["C", "2i", 0.1763, 0.4226, 0.1686], ["C", "2i", 0.2037, 0.0474, -0.0151], ["C", "2i", 0.2768, 0.9862, 0.7629], ["C", "2i", 0.297, 0.9088, 0.333], ["C", "2i", 0.2981, 0.9226, 0.1947], ["C", "2i", 0.3069, 0.5059, 0.3608], ["C", "2i", 0.3066, 0.5032, 0.1399], ["C", "2i", 0.3271, 0.9055, -0.0063], ["C", "2i", 0.3655, 0.8729, 0.8799], ["C", "2i", 0.3723, 0.5434, 0.2364], ["C", "2i", 0.3874, 0.8269, 0.1314], ["H", "2i", 0.0272, 0.2703, 0.865], ["H", "2i", 0.0935, 0.2121, 0.6606], ["H", "2i", 0.1292, 0.3936, 0.487], ["H", "2i", 0.1269, 0.3892, 0.0947], ["H", "2i", 0.1479, 0.9108, 0.3662], ["H", "2i", 0.3243, 1.0025, 0.3446], ["H", "2i", 0.3576, 0.5374, 0.4357], ["H", "2i", 0.3561, 0.5333, 0.0429], ["H", "2i", 0.4132, 0.807, 0.3934], ["H", "2i", 0.4617, 0.7654, 0.8819], ["O", "2i", 0.1866, 0.0568, 0.1069], ["O", "2i", 0.339, 0.393, 0.8989], ["O", "2i", 0.3594, 0.3788, 0.6748], ["S", "2i", 0.4585, 0.3565, 0.7982], ["Br", "2i", 0.0588, 0.7292, 0.6655], ["Cl", "2i", 0.3228, 0.9517, 0.6178]], "relaxed_in": "r²SCAN+rVV10", "starting_structure": "a measured one from the Crystallography Open Database"}, "values": {"electron_mass_mₑ": 7.8, "electron_masses_by_direction_mₑ": {"at 20° from [110]": 5.3, "at 29° from [1−11]": 9.3, "at 11° from c": 11}, "electron_density_of_states_mass_mₑ": 7.8, "effective_density_of_conduction_states_at_300_K_per_cm3": 5.4e+20, "conduction_bottom_at": "near k = (0.12, 0.06, −0.12)", "distance_to_the_next_conduction_band_eV": 0.01, "hole_mass_mₑ": 5.5, "hole_masses_by_direction_mₑ": {"at 2° from a": 2.0, "at 14° from [1−1−1]": 24, "at 16° from [1−11]": "over 50"}, "hole_density_of_states_mass_mₑ": 5.5, "effective_density_of_valence_states_at_300_K_per_cm3": 3.2e+20, "valence_top_at": "zone-boundary point k = (0, 0.5, 0)", "distance_to_the_next_valence_band_eV": 0.18}, "ground_state": {"method": "r²SCAN+rVV10", "program": "dft", "energy_above_hull_meV_per_atom": 271, "magnetic_order": "none"}, "notes_on_the_results": {"notes": ["Holes, whose edge lies at the zone-boundary point k = (0, 0.5, 0): 2.05 mₑ at 2° from a, 24.3 at 14° from [1−1−1] and 51 at 16° from [1−11], with a harmonic mean of 5.47. Their density-of-states mass, with all bands and valleys, is 5.50 mₑ. At the edge's own wavevector, the next band lies 0.25 eV lower. Among the states within 0.1 eV of the edge, that vertical distance falls to about 0.18 eV."], "on_the_method": {"known_error": "We have no test on crystals of molecules or on bands as narrow as its electrons' and holes', whose masses depend strongly on the functional, and whose real carriers often hop as small polarons."}}, "run_times": {"this_property": ["r²SCAN+rVV10 single point with band energies, 6 runs (62 atoms, 16 k-points): from 13 s (bands at 1 k-point) to 3.0 min (bands at 320 k-points) on 16 vCPUs, summing to 6.4 min.", "BoltzTraP2, band interpolation and Boltzmann transport (62 atoms, 6 bands, 379 irreducible k-points): 3 s on 4 vCPUs (Intel Xeon).", "Together these used 1.7 vCPU-hours."]}}